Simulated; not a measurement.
{"what": "Modifying a surface, as before an etch: added H, on bare bixbyite In₂O₃(111)", "coverage": "8 H atoms in the cell, which is 4.5 per nm², or 8 for each (1×1) cell of the unreconstructed face", "series": "The coverage changes, through 4, 8, 12, 18, 24 and 36 in the cell.", "method": "Plane-wave PAW DFT in our DFT code, with a smooth cutoff centred on 570 eV, a Γ-centred 2×2 mesh, a dipole correction, and Gaussian smearing of 0.02 eV, extrapolated to zero. Slabs and gases were relaxed in r²SCAN+rVV10. RPBE, rev-vdW-DF2 and HSE06 are single points on the r²SCAN+rVV10 structures and lattice, and of those only rev-vdW-DF2 has dispersion. The cell keeps the untreated lattice, so a modified layer can be strained. Energies have no zero-point, thermal or spin–orbit terms, and none is a barrier. Each slab's energy had a search for lower electronic states, spin-polarised ones included (a lighter one in HSE06). Each gas is the lowest of a few shapes, in each functional's own lowest spin, which needn't be the measured ground state.", "starting_surface": "In₄₈O₇₂, over 177.7 Å². The slab was cut from the bulk crystal, with 3 trilayers, of which the lowest is held. Its back is bare and relaxed.", "search": "Basin hopping with short anneals, on the learned potentials PET-MAD-XS and PET-MAD-S (1.6), which have no spin, tried 7,313 structures, with the added atoms on the surface, in its bonds and beneath it. From the lowest, 200 more were tried on another learned potential. The lowest structures at a neighbouring coverage (after a further search) were also tried here, first on a learned potential. The surface's own atoms could move, but none was added or lost. A structure didn't count if a molecule had come off (but for a hydride that hydrogen bonds hold), if two like added atoms had bonded, if one lay among the held atoms, or if it stood over 6 Å above the starting top. DFT calculated 20 of them and relaxed 19, with PET-MAD-S choosing the optimiser's steps. The lowest in this cell needn't be the real surface's form, nor one that it can reach.", "known_errors": "This surface's values haven't been checked against measurements. On elemental metals, r²SCAN+rVV10 overbound 14 measured adatoms by a mean 12% of their bonds (0.41 eV), and RPBE erred by 5%. Against nine measured enthalpies of reactions among main-group gases, the bare electronic energies were off by a mean 2% (0.16 eV) in r²SCAN+rVV10, 8% in RPBE, 5% in rev-vdW-DF2 and 2% in HSE06. Against four of tungsten's fluorides, which also lack spin–orbit coupling, r²SCAN+rVV10 overbound by a mean 7% (0.9 eV). Removal energies haven't been checked against measurements, and aren't etch rates. They can jump by several eV between coverages, with how well the hole heals. Of about 1,600 whose remaining atoms another calculation also reached, a fifth were over 10% lower with the rest in its lowest known form. RPBE's removal energies can be far below the others'. In one test each on Si, TiN and HfO₂, relaxing the slabs in RPBE at its own volume raised them by 1, 5 and 19% (up to 0.65 eV), which closed under a fifth of that difference. A second search, twice as hard and from another seed, ended over 0.05 eV a cell above or below the first in 3 of 78 plain overlayers, and in 33 of 76 rebuilt layers. Those 33 differed by a median 3% of the mean reaction energy (0.04 eV), and four by over 10%. On the same structures and one k-point, VASP differed from our DFT code by a mean 0.7% in both 173 reaction energies (0.01 eV) and 100 removal energies (0.03 eV). Lower structures can still have been missed. A rebuilt layer's shift of levels depends on the structure that its search ended in, which all the methods share. In 76 such layers a second search moved it by a mean 22% (0.24 eV) in r²SCAN+rVV10, and by up to 2 eV, with a change of sign. It moved 78 plain overlayers' shifts by a mean 4%, and seven of those by 0.05 to 0.5 eV.", "doubts": ["Some of these results are doubtful; see the notes after them."], "lowest_structure_in_r²SCAN+rVV10": "Back bonds broken in the cell: 1. Added atoms that lie beneath a neighbour, other than H on N, O or a halogen: 0.", "reaction_energies_eV (negative is downhill)": [{"reaction": "1/2 H₂(g) → H(surface)", "mean_from_the_starting_surface": {"r²SCAN+rVV10": -0.39, "RPBE": -0.24, "rev-vdW-DF2": -0.37, "HSE06": -0.37}, "methods_on_its_sign": "they agree", "mean_from_4_to_8_in_the_cell": {"r²SCAN+rVV10": -0.17, "RPBE": 0.0, "rev-vdW-DF2": -0.1, "HSE06": -0.19}}, {"reaction": "H(g) → H(surface)", "mean_from_the_starting_surface": {"r²SCAN+rVV10": -2.72, "RPBE": -2.53, "rev-vdW-DF2": -2.8, "HSE06": -2.63}, "methods_on_its_sign": "they agree"}], "taking_off_an_atom": {"about": "The energy to take one atom of the surface into the gas, alone or with ligands from within 5 Å. PET-MAD-S ranked up to 12 unlike atoms that have enough within that reach, mostly with only their own and the nearest others, and DFT relaxed what the easiest of those left behind. That had no further search, so each value is an upper bound on its reaction's energy in this cell. A lone atom was taken from a modified site. Bonds and moves are net changes, since a like atom can drop into the hole. Only these products were tried.", "from_this_surface": [{"leaves_as": "H₂O(g)", "its_unpaired_electrons_in_r²SCAN+rVV10": 0, "energy_eV": {"r²SCAN+rVV10": 1.64, "RPBE": 0.56, "rev-vdW-DF2": 1.07, "HSE06": 1.23}, "methods_on_the_sign": "they agree", "bonds_cut": {"In–O": 3, "In–H": 1}, "its_ligands": "It had 1 of its 2 ligands, and took 1 from other atoms.", "atoms_tried": 12, "largest_move_of_the_rest_Å": 0.35, "doubts": ["Some of these results are doubtful; see the notes after them."], "notes_on_the_results": {"doubts": ["In r²SCAN+rVV10, aligned at the held atoms, its highest filled level lies at +0.5 eV from the starting surface's lowest empty one, so electrons have probably gone into the conduction band. The step to the next level is then no true gap, and the energy may depend more than usual on the cell, the mesh and the functional.", "In HSE06 the program warned of: gap may close."]}}]}, "the_modified_layer": {"about": "All in r²SCAN+rVV10, as means over each group. For the surface's own atoms, two numbers are the values before and after the modification. Bonds are judged by distance. A back bond joins two of the starting surface's atoms, other than H and terminal groups, and counts as broken once it's 25% longer or another atom has gone into it. ICOHP (more negative for a stronger covalent bond, and not a bond energy) and the bond order ICOBI come from our DFT code's own, still provisional projection, and compare only between bonds of the same elements. Bader's charges are left out where their basins are in doubt. Löwdin's depend on the projection, and show only trends.", "added_atoms": [{"atoms": "5 H, bonded to 1 O", "height_over_those_Å": 0.86, "Bader_charge_e": 0.58, "Löwdin_charge_e": 0.4, "H–O": {"length_Å": 0.965, "ICOHP_eV": -9.28, "ICOBI": 0.81}}, {"atoms": "3 H, bonded to 1 In", "height_over_those_Å": 1.64, "Bader_charge_e": -0.41, "Löwdin_charge_e": -0.19, "H–In": {"length_Å": 1.755, "ICOHP_eV": -5.01, "ICOBI": 0.8}}], "lowest_and_highest_added_atom_over_the_starting_top_Å": [0.68, 1.06], "mean_distance_to_the_nearest_like_added_atom_Å": {"H": 2.56}, "the_surface's_atoms": [{"atoms": "3 In, bonded to 1 H of the added atoms", "rise_Å": 0.23, "Bader_charge_e": [1.89, 1.72], "change_of_Löwdin_charge_e": -0.25, "back_bonds_an_atom": {"before": 5.0, "kept": 4.7, "broken": 0.3}, "kept_back_bonds": {"to": "O", "length_Å": [2.147, 2.25], "ICOHP_eV": [-3.83, -3.06], "ICOBI": [0.478, 0.378]}}, {"atoms": "5 O, bonded to 1 H of the added atoms", "rise_Å": 0.15, "Bader_charge_e": [-1.24, -1.27], "change_of_Löwdin_charge_e": 0.06, "back_bonds_an_atom": {"before": 3.0, "kept": 2.8, "broken": 0.2}, "kept_back_bonds": {"to": "In", "length_Å": [2.138, 2.279], "ICOHP_eV": [-4.15, -2.76], "ICOBI": [0.531, 0.32]}}], "broken_back_bonds_in_the_cell": 1}, "levels_eV": {"about": "The edges are the highest filled and lowest empty levels on the mesh, from the vacuum over the top face. The whole slab's are often states of its untreated back, so the upper half's take only levels with a third or more of their weight above about the starting slab's middle, and can jump by 1 eV or more as a level crosses that share. They are a thin slab's, which may be surface states, and aren't the bulk's ionisation energy or electron affinity.", "edges": {"r²SCAN+rVV10": {"before": {"whole_slab": [-6.5, -5.09], "upper_half": [-6.5, -5.09]}, "after": "little or no gap, with the Fermi level at -3.67"}, "HSE06": {"before": {"whole_slab": [-7.18, -4.8], "upper_half": [-7.18, -4.8]}, "after": "little or no gap, with the Fermi level at -3.45"}}, "rise_of_the_vacuum_level_over_the_held_atoms'_potential": {"r²SCAN+rVV10": -0.85, "RPBE": -0.79, "rev-vdW-DF2": -0.86, "HSE06": -0.82}}, "other_structures": {"others_that_r²SCAN+rVV10_relaxed_to_within_0.01_to_0.2_eV_a_cell": 4, "some_with_other_sites_or_bonds (which needn't be the next lowest)": [{"r²SCAN+rVV10_energy_above_this_one_eV_a_cell": 0.17, "added_atoms": "5 H bonded to 1 O; 3 H bonded to 1 In. Broken bonds of the surface's own: 0."}]}, "structure": {"about": "Relaxed in r²SCAN+rVV10, in Cartesian Å, and without its 59 deepest atoms.", "cell": [[14.324, 0.0, 0.0], [-7.162, 12.405, 0.0], [0.0, 0.0, 27.0]], "added": ["H 5.64 11.18 11.01", "H -0.20 1.98 11.00", "H 3.15 12.25 10.89", "H 1.84 3.58 10.87", "H -5.05 9.44 10.81", "H -5.33 11.29 10.80", "H 4.06 1.54 10.63", "H 10.92 2.91 10.62"], "others": ["O -5.39 12.04 10.18", "O -0.28 1.90 10.05", "O 5.67 11.26 10.05", "O 10.82 2.52 9.75", "O 3.88 1.79 9.72", "O 6.93 2.11 9.55", "O 5.50 5.31 9.55", "O 8.96 4.97 9.54", "O 6.84 8.21 9.52", "O -1.95 4.97 9.49", "O 3.79 8.21 9.49", "O -1.90 11.60 9.46", "In 10.87 0.06 9.25", "In 1.80 2.95 9.23", "In 8.68 9.28 9.15", "In 7.34 6.26 9.06", "In 8.80 2.93 9.02", "In 5.28 3.31 9.02", "In 0.01 0.02 8.94", "In 3.67 6.22 8.86", "In 7.09 0.06 8.86", "In 10.71 6.07 8.84", "In 5.36 9.43 8.75", "In -3.78 12.26 8.73", "In -1.62 3.04 8.70", "In 2.08 9.09 8.67", "In -1.79 9.66 8.66", "In -0.34 6.05 8.66", "O 0.36 10.28 8.62", "O -1.94 7.58 8.61", "O 1.55 6.92 8.60", "O 9.08 0.81 8.32", "O 3.32 4.14 8.30", "O 9.18 7.42 8.27", "O 3.60 10.65 8.15", "O -3.93 10.17 8.14", "O 0.28 3.97 8.13", "O 12.53 0.92 8.04", "O 1.66 1.13 8.01", "O 7.26 10.52 7.98", "O 7.07 6.04 6.96", "O 5.55 3.08 6.96", "O 8.87 3.26 6.96", "O 6.83 0.05 6.73", "O 3.80 6.46 6.73", "O 10.88 5.86 6.71", "O 3.88 0.01 6.60", "O 12.37 3.36 6.59", "O 5.22 9.04 6.59", "O 1.89 9.00 6.53", "O -1.60 9.54 6.53", "O -0.31 6.26 6.52", "In 8.72 1.14 6.17", "In 3.79 4.28 6.16", "In 8.97 6.96 6.16", "In 0.29 10.44 6.12", "In 1.74 6.91 6.12", "In -2.04 7.44 6.12", "In 3.58 10.34 5.99", "In -3.61 10.33 5.98", "In 0.00 4.13 5.97"]}, "notes_on_the_results": {"doubts": ["It has little or no gap in r²SCAN+rVV10, and the mesh was chosen for a slab with one.", "In r²SCAN+rVV10, aligned at the held atoms, its highest filled level lies at +0.5 eV from the starting surface's lowest empty one, so electrons have probably gone into the conduction band. The step to the next level is then no true gap, and the energy may depend more than usual on the cell, the mesh and the functional.", "In HSE06 the program warned of: gap may close."]}, "run_times": ["r²SCAN+rVV10 relaxation of the starting surface in our DFT code, with other functionals' single points (120 atoms): 1,735 s on 16 vCPUs (Intel Xeon).", "r²SCAN+rVV10 relaxations of a gas in our DFT code, with other functionals' single points, 3 runs (1 to 3 atoms): 29 to 800 s each on 8 vCPUs (AMD EPYC).", "relaxations with the treatment undone, on the learned potential PET-MAD-S (1.6): 45 s on 16 vCPUs (AMD EPYC 9755).", "HSE06 single points in our DFT code, from r²SCAN+rVV10's states (120 atoms): 53 s on one H200.", "basin hopping on the learned potentials PET-MAD-XS and PET-MAD-S (1.6), 3 runs (128 atoms): 3,058 to 4,402 s each on 16 vCPUs (AMD EPYC).", "random changes to structures, with no calculation: 8 s on 4 vCPUs (AMD EPYC).", "relaxations with a learned potential, and not DFT, 2 runs (128 atoms): 3 to 17 s each on one shared H100.", "r²SCAN+rVV10 relaxations of a coverage's candidates in our DFT code, with other functionals' single points (128 atoms): 10,956 s on 16 vCPUs (Intel Xeon).", "r²SCAN+rVV10 relaxations of the surfaces that products leave behind, in our DFT code, with other functionals' single points (125 atoms): 2,425 s on 16 vCPUs (AMD EPYC).", "HSE06 single points in our DFT code, from r²SCAN+rVV10's states (128 atoms): 5,510 s on 32 vCPUs (AMD EPYC 9755)."]}